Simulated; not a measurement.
{"formula": "Rb3Mn2Cl7", "space_group": "I4/mmm", "property": "refractive index and optical absorption", "method": {"name": "r²SCAN+U+rVV10 by independent particles, moved to HSE06's gap, without excitons, local fields, phonons or spin–orbit coupling", "program": "dft", "known_error": "We have no test on magnets, and in our tests on 54 other crystals with direct gaps over 1.2 eV, it missed the refractive index measured below the gap by 3% on average."}, "notes": ["In a magnet one shift for all transitions is crude, and those within an ion's own shell, which colour many such crystals, are missing.", "The onsets share the error of HSE06's gap. We have no test on such salts of divalent manganese, and in our tests on ten ionic halides without moments, to which it gave 4 to 6 eV, HSE06 was 1.1 to 2.6 eV narrower than the measured band gap.", "The remaining notes are on the crystal's structure and ground state.", "In our tests on five chlorides and bromides, the gap in r²SCAN with a U was up to 1.5 eV too narrow.", "r²SCAN+U+rVV10 can choose the wrong magnetic order, or give one to a crystal that really has none."], "caution": "The crystal's structure or ground state is in some doubt; see the notes after the results.", "values": {"refractive_index_at_long_wavelengths": 1.7, "electronic_permittivity": 2.89, "refractive_index_at_589_nm": 1.73, "refractive_index_at_589_nm_by_polarisation": {"across c": 1.73, "along c": 1.72}, "birefringence_at_long_wavelengths": 0.004, "birefringence_at_589_nm": 0.004, "abbe_number": 41, "onset_of_direct_absorption_at_1_per_μm_eV": 5.63, "onset_above_band_gap_eV": 0.18, "onset_of_direct_absorption_at_10_per_μm_eV": 5.77, "direct_absorption_at_589_nm_per_μm": 0, "efficiency_of_an_ideal_solar_cell_0.5_μm_thick_by_direct_absorption_percent": 0.0}, "structure": {"cell": {"a": 5.03, "c": 26.048}, "sites": [["Rb", "2a", 0, 0, 0], ["Rb", "4e", 0, 0, 0.1815], ["Mn", "4e", 0, 0, 0.4015], ["Cl", "2b", 0, 0, 0.5], ["Cl", "4e", 0, 0, 0.3057], ["Cl", "8g", 0, 0.5, 0.0947]], "relaxed_in": "r²SCAN+U+rVV10 (U = 1.7 eV on Mn)", "starting_structure": "a calculated one from the Materials Project"}, "ground_state": {"method": "r²SCAN+U+rVV10", "program": "dft", "energy_above_hull_meV_per_atom": 0, "magnetic_order": "antiferromagnetic"}, "notes_on_the_results": {"notes": ["Every transition is moved up by 0.79 eV, which makes the least direct gap 5.60 eV, as in HSE06. The band gap in HSE06 is 5.45 eV, and without phonons nothing is absorbed between the two.", "The transition across r²SCAN+U+rVV10's least direct gap is weak: its Kane energy 2|p|²/m is 0.07 eV, as a mean over polarisations (0.01 across c and 0.18 along c). That is summed over the 2 transitions within about 0.03 eV of the lowest. The first transition at that point whose mean Kane energy is 1 eV or more lies 0.88 eV higher.", "The polarisations' onsets lie close together: their spread, from where one reaches 1 per μm to where all do, is 0.04 eV.", "Up to 13 eV, the mean ε₂, smoothed, has peaks of 0.76 at 5.9 eV, 3.0 at 6.9 eV, 3.3 at 8.9 eV and 3.7 at 10.7 eV.", "The remaining notes are on the crystal's structure and ground state.", "Learned potentials relaxed some other structures of this formula and put them higher, and DFT didn't calculate them, so one may still be lower."]}, "run_times": {"this_property": ["HSE06 single point with band energies (24 atoms, 15 k-points, bands at 8 k-points, spin-polarised): 69 s on 32 vCPUs (AMD EPYC).", "r²SCAN+U+rVV10 single point with independent-particle optics, 2 runs (24 atoms, 64 k-points, spin-polarised): 54 s (1 k-point for the optics, 85 empty bands) and 22 min (138 empty bands) on 16 vCPUs (AMD EPYC).", "Together these used 6.6 vCPU-hours."]}}